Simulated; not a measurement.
{"formula": "K5AuO2I2", "space_group": "Pbam", "property": "Bader charges", "method": {"name": "r²SCAN+rVV10, with Bader's analysis of the density", "program": "our DFT code", "known_error": "In our tests on over 100 crystals, our DFT code's and VASP's mean charges of an element differed by 0.01 e in the median, and by about 0.3 e at most, in perchlorates, where our DFT code's match a calculation with all the electrons."}, "notes": ["A Bader charge is not an oxidation state: in a salt it's usually smaller, and in an alloy it also counts how the atoms share the space.", "Our own script averages the atoms' charges, and gives any maximum of the density on a bond between two like atoms of a non-metal or metalloid to those atoms.", "The values leave out spin–orbit coupling.", "The remaining notes are on the crystal's structure and ground state.", "In our tests on compounds of Rh, Ir, Pd, Pt or Au with oxygen or a halogen, the gap in r²SCAN+rVV10 was typically 30 to 50% narrower than HSE06's, which may itself be too wide."], "values": {"mean_charges_e": {"K": 0.8, "Au": 0.08, "O": -1.25, "I": -0.79}, "mean_basin_volumes_Å3": {"K": 20.5, "Au": 30.6, "O": 17.7, "I": 51.2}}, "structure": {"cell": {"a": 7.131, "b": 13.928, "c": 5.459}, "sites": [["K", "2a", 0, 0, 0], ["K", "4g", 0.0966, 0.2608, 0], ["K", "4h", 0.1684, 0.6008, 0.5], ["Au", "2c", 0, 0.5, 0], ["O", "4g", 0.1837, 0.6108, 0], ["I", "4h", 0.1537, 0.8551, 0.5]], "relaxed_in": "r²SCAN+rVV10", "starting_structure": "a measured one from the Crystallography Open Database"}, "ground_state": {"method": "r²SCAN+rVV10", "program": "our DFT code", "energy_above_hull_meV_per_atom": 0, "magnetic_order": "none"}, "run_times": {"this_property": ["Our DFT code, r²SCAN+rVV10 single point with Bader charges (20 atoms, 80 k-points): 20 s on 16 vCPUs (AMD EPYC)."]}}